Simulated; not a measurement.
{"material": "amorphous Hf₇₆La₁₆Si₈ oxynitride with 44% N", "family": "amorphous high-κ oxides", "design": {"base": "Hf", "second": "Si", "second_percent": 8, "third": "La", "third_percent": 16, "fourth": null, "fourth_percent": 0, "nitrogen": 44}, "nominal_atomic_percent": {"Hf": 29.53, "La": 6.22, "N": 26.9, "O": 34.24, "Si": 3.11}, "method": "One cell of this glass, which learned potentials quenched from the melt and DFT then relaxed. One cell's values scatter about the glass's. Springs kept the hot anions from pairing. So fast a quench leaves more disorder than a real glass has, and the composition may really crystallise or unmix. VASP then calculated the cells in r²SCAN+rVV10 at one k-point, without spin. A cell counts as relaxed if no force is over 0.15 eV/Å. A learned potential proposes how the ions follow a strain or a field, and directions in which it slides are pinned. That can leave one cell's modulus a fifth too high. The moduli are Voigt's averages, an upper bound. Neighbours are counted within 1.32 times the cation's usual distance to its three nearest anions, and their means are over the cations. The mean bond length averages each kind of bond's median. The formation energy is from the elements' crystals and molecules, whose runs had their own cutoff and k-meshes, with no correction. The electrons' responses are plain r²SCAN's. The spectrum is of independent electrons on a finer mesh, with the empty bands raised by HSE06's shift. Tauc's line is fitted where α is 30,000 to 200,000 per cm, and no gap is given where it ends well below the cells' lowest transitions. The index is at 633 nm, from ε∞ in a finite field, with that spectrum's dispersion.", "check_against_measurements": {"summary": "Against measurements on dense films and bulk glasses of oxides and oxynitrides, this method's mean error, and its root-mean-square error in a change, were: density 1% low and 5% (45 cases); Young's modulus 18% low and 21% (29 cases); index 1% high and 3% (34 cases); dielectric constant κ 3% low and 37% (76 cases); Tauc gap 13% low and 23% (31 cases, and 1 with no value). Over amorphous materials of all sorts, they were 1% high and 2% for 50 bond lengths, and 1% high and 13% for 53 coordination numbers. No formation energy or thermal conductivity was compared.", "properties": {"density": {"bar": "met", "least_change_taken_as_resolved": "12%"}, "Young's modulus": {"bar": "missed, with an error in a change of 21% (23% among films), against a bar of 11% and 64% for predicting no change", "least_change_taken_as_resolved": "26%"}, "refractive index": {"bar": "missed, with an error in a change of 4.1% among films, against a bar of 3.5% and 19% for predicting no change", "least_change_taken_as_resolved": "7%"}, "dielectric constant κ": {"bar": "missed, with an error in a change of 37% (45% among films), against a bar of 15% and 90% for predicting no change", "least_change_taken_as_resolved": "57%"}, "Tauc gap": {"bar": "missed, with an error in a change of 23%, against a bar of 9% and 39% for predicting no change", "least_change_taken_as_resolved": "26%"}, "mean bond length": {"bar": "missed, with an error in a change of 2.7% among films, against a bar of 2% and 22% for predicting no change", "least_change_taken_as_resolved": "4%"}, "mean coordination number": {"bar": "missed, with an error in a change of 13% (15% among films), against a bar of 10% and 69% for predicting no change", "least_change_taken_as_resolved": "17%"}}}, "atoms_in_the_cell": {"Hf": 30, "La": 6, "N": 28, "O": 35, "Si": 4}, "density_g_per_cm3": 8.595, "youngs_modulus_gpa": 139.269, "mean_coordination": 5.85, "mean_bond_length_angstrom": 2.176, "formation_energy_ev_per_atom": -2.736, "bulk_modulus_gpa": 122.101, "shear_modulus_gpa": 53.16, "failures": [], "structure_from_the_learned_potential": {"cubic_cell_side_angstrom": 11.207, "positions_angstrom": {"Hf": [[5.666, 10.898, 9.63], [6.825, 5.415, 9.176], [5.528, 4.625, 0.993], [9.497, 8.176, 8.318], [3.451, 4.213, 3.798], [10.4, 8.081, 2.085], [8.606, 2.236, 2.293], [1.156, 6.91, 8.03], [7.627, 9.74, 2.756], [1.594, 9.878, 5.002], [6.323, 8.169, 7.855], [1.648, 3.864, 8.764], [3.747, 7.189, 10.033], [9.341, 8.429, 5.154], [8.572, 0.104, 8.36], [1.556, 6.914, 4.425], [9.94, 3.161, 7.835], [9.592, 0.837, 4.99], [1.886, 9.451, 10.894], [7.801, 6.241, 2.308], [4.188, 5.251, 6.805], [0.491, 0.207, 8.583], [10.942, 2.248, 0.05], [7.425, 8.064, 10.876], [0.965, 1.789, 3.139], [3.245, 9.1, 7.386], [2.569, 4.466, 0.775], [7.607, 2.831, 10.541], [4.369, 2.532, 9.462], [8.796, 11.08, 0.157]], "La": [[5.965, 10.572, 5.565], [6.875, 3.091, 5.842], [9.881, 5.509, 10.649], [4.422, 7.814, 2.291], [5.271, 1.101, 2.063], [3.057, 1.548, 6.255]], "N": [[8.371, 3.937, 8.924], [11.109, 5.243, 4.346], [8.649, 7.672, 3.491], [4.002, 5.933, 0.446], [9.395, 4.297, 6.025], [0.45, 0.251, 4.508], [2.478, 2.82, 10.539], [9.253, 3.218, 0.508], [7.623, 0.45, 1.826], [3.991, 3.53, 1.9], [6.899, 10.153, 7.966], [8.546, 10.271, 4.61], [1.608, 0.208, 10.322], [9.03, 1.503, 6.883], [10.065, 0.906, 9.787], [10.586, 7.132, 6.568], [1.987, 8.544, 9.133], [2.132, 5.659, 2.761], [4.356, 0.897, 10.978], [0.502, 4.856, 7.354], [5.757, 3.815, 10.144], [8.211, 6.935, 9.194], [7.376, 0.937, 9.919], [0.751, 3.588, 1.682], [5.774, 7.223, 9.746], [2.317, 2.692, 4.317], [3.517, 3.638, 7.84], [10.264, 2.544, 3.805]], "O": [[10.256, 0.985, 1.483], [6.624, 9.891, 11.119], [0.815, 2.03, 7.819], [5.672, 10.048, 3.218], [0.025, 8.449, 4.08], [10.906, 7.213, 9.339], [7.848, 1.839, 4.258], [3.486, 10.419, 5.502], [5.882, 5.74, 2.694], [8.055, 8.097, 6.683], [1.8, 8.095, 6.244], [5.266, 1.486, 5.378], [4.952, 4.235, 5.184], [11.027, 3.615, 9.68], [3.604, 8.684, 0.291], [6.082, 5.682, 7.341], [4.995, 8.446, 6.41], [0.654, 8.681, 0.951], [6.724, 8.003, 1.679], [2.888, 5.73, 5.319], [9.008, 7.245, 0.783], [2.253, 1.023, 1.606], [1.757, 10.612, 7.141], [2.564, 8.484, 3.702], [9.274, 9.632, 1.513], [3.395, 6.809, 7.909], [4.749, 1.03, 8.213], [10.79, 6.031, 1.839], [8.905, 9.46, 9.966], [10.219, 10.115, 7.728], [1.959, 5.613, 9.785], [8.531, 4.498, 3.328], [4.541, 9.317, 8.898], [7.36, 5.49, 0.325], [6.742, 2.917, 1.43]], "Si": [[10.664, 5.481, 6.163], [9.771, 4.073, 4.344], [0.548, 4.989, 2.647], [2.684, 1.2, 0.027]]}}, "structure_relaxed_by_dft": {"cubic_cell_side_angstrom": 11.19, "positions_angstrom": {"Hf": [[5.658, 10.866, 9.632], [6.816, 5.399, 9.181], [5.507, 4.606, 1.008], [9.464, 8.16, 8.311], [3.462, 4.222, 3.781], [10.381, 8.081, 2.094], [8.61, 2.249, 2.284], [1.145, 6.893, 8.021], [7.594, 9.73, 2.747], [1.591, 9.863, 5.0], [6.313, 8.118, 7.83], [1.634, 3.844, 8.738], [3.745, 7.194, 10.04], [9.329, 8.424, 5.157], [8.567, 0.095, 8.342], [1.545, 6.901, 4.451], [9.92, 3.176, 7.817], [9.562, 0.841, 4.993], [1.883, 9.458, 10.884], [7.757, 6.236, 2.318], [4.182, 5.255, 6.794], [0.507, 0.185, 8.546], [10.985, 2.219, 0.03], [7.426, 8.063, 10.888], [0.947, 1.772, 3.129], [3.254, 9.075, 7.357], [2.539, 4.483, 0.736], [7.58, 2.81, 10.53], [4.37, 2.528, 9.431], [8.817, 11.063, 0.155]], "La": [[5.944, 10.577, 5.569], [6.857, 3.079, 5.872], [9.869, 5.493, 10.668], [4.378, 7.763, 2.303], [5.257, 1.117, 2.125], [3.041, 1.555, 6.22]], "N": [[8.339, 3.912, 8.898], [11.083, 5.232, 4.317], [8.624, 7.672, 3.494], [3.994, 5.955, 0.469], [9.357, 4.294, 5.999], [0.452, 0.262, 4.505], [2.446, 2.814, 10.515], [9.24, 3.152, 0.48], [7.634, 0.46, 1.855], [3.961, 3.515, 1.873], [6.924, 10.096, 7.968], [8.496, 10.268, 4.615], [1.63, 0.223, 10.273], [9.008, 1.512, 6.879], [10.084, 0.858, 9.778], [10.585, 7.119, 6.532], [1.966, 8.544, 9.122], [2.154, 5.668, 2.767], [4.363, 0.905, 10.946], [0.476, 4.836, 7.341], [5.732, 3.818, 10.136], [8.214, 6.914, 9.224], [7.392, 0.916, 9.912], [0.734, 3.605, 1.658], [5.77, 7.22, 9.744], [2.316, 2.699, 4.288], [3.514, 3.629, 7.822], [10.246, 2.533, 3.792]], "O": [[10.292, 0.984, 1.483], [6.625, 9.895, 11.116], [0.83, 2.014, 7.809], [5.648, 10.062, 3.223], [0.022, 8.454, 4.079], [10.878, 7.181, 9.314], [7.841, 1.869, 4.29], [3.5, 10.39, 5.521], [5.835, 5.72, 2.72], [8.051, 8.032, 6.672], [1.802, 8.08, 6.242], [5.21, 1.486, 5.215], [4.958, 4.244, 5.188], [10.99, 3.588, 9.654], [3.605, 8.695, 0.299], [6.076, 5.698, 7.348], [4.996, 8.41, 6.379], [0.647, 8.715, 0.968], [6.695, 7.987, 1.69], [2.878, 5.719, 5.33], [8.986, 7.218, 0.818], [2.225, 1.023, 1.584], [1.739, 10.584, 7.093], [2.573, 8.464, 3.728], [9.221, 9.588, 1.486], [3.393, 6.811, 7.91], [4.849, 1.063, 8.164], [10.831, 6.069, 1.813], [8.908, 9.443, 9.954], [10.194, 10.088, 7.68], [1.957, 5.586, 9.782], [8.527, 4.493, 3.28], [4.543, 9.304, 8.872], [7.343, 5.471, 0.34], [6.731, 2.919, 1.436]], "Si": [[10.637, 5.467, 6.135], [9.743, 4.062, 4.327], [0.563, 5.002, 2.638], [2.691, 1.203, 0.011]]}}, "run_times": ["melt and quench on the learned potential PET-MAD-S 1.6 (with VASP's single points, to correct its pressure), 6 runs (98 to 103 atoms): 5,101 to 5,627 s each on 4 vCPUs (AMD EPYC).", "r²SCAN+rVV10 relaxation in VASP, 6 runs (98 to 103 atoms): 664 to 6,885 s each on 16 vCPUs (AMD EPYC, Intel Xeon).", "r²SCAN response to a field in VASP, 4 runs (98 to 103 atoms): 3,348 to 4,121 s each on 16 vCPUs (AMD EPYC).", "r²SCAN+rVV10 force constants in VASP, 4 runs (98 to 103 atoms): 1,152 to 1,550 s each on 16 vCPUs (AMD EPYC, Intel Xeon).", "r²SCAN+rVV10 elastic constants in VASP, 6 runs (98 to 103 atoms): 1,055 to 4,278 s each on 16 vCPUs (AMD EPYC, Intel Xeon).", "HSE06 levels in VASP, 4 runs (98 to 103 atoms): 306 to 501 s each on 16 vCPUs (AMD EPYC).", "r²SCAN optical spectrum in VASP, 4 runs (98 to 103 atoms): 855 to 1,256 s each on 16 vCPUs (AMD EPYC)."]}